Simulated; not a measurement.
{"formula": "K2TlCuBr5", "space_group": "Cmc2_1", "property": "orbital make-up of the electronic states", "method": {"name": "r²SCAN+U+rVV10 (U = 3 eV on Cu), with Löwdin's projections of the states", "program": "our DFT code", "known_error": "In our tests on eleven compounds of Cr to Ni, VASP's U, which acts on other orbitals than our DFT code's, gave the d states 1 to 9 points more of the valence edge, in one made the lowest empty state another band's, and moved the d states' centre up by up to 0.4 eV and the anion's p down by up to 0.6 in the five where those were compared, while another choice of orbitals often changes a share by 10 to 60% of itself."}, "notes": ["Our DFT code projects the states on free atoms' orbitals, made orthogonal by Löwdin's method, and our own script averages over energy, so counts and shares are approximate.", "A shell's centre is the mean energy of the middle 80% of its filled states, over all its element's atoms, and its marks are the means around their 10% and 90% points. Its count includes its share of the bonds, so a formally empty shell has one too.", "Energies are from the valence-band top, and states are counted down to −12 eV, or −17 for K 3p, Tl 6s, Tl 6p and Br 4p. A shell may have gaps between its marks, so its centre is a mean and needn't be a level. Weight in a distant band can pull a mark far out, and the centre too.", "The U lowers the filled states of the shell that it acts on and raises the empty ones, so these figures depend on its size.", "The shares of the highest filled and the lowest empty state are means over any states that are degenerate with them. Those within 0.3 eV can differ, since a flatter band nearby can outweigh that state.", "The rest of the states lies in shells that aren't named, such as most elements' outer s, or in no orbital, as between the atoms. Most metals' empty p shells aren't projected on, so their neighbours' counts and shares take in part of that weight.", "These states are calculated without spin–orbit coupling, which would split Br 4p and Tl 6p, and could mix or swap the make-up of the band edges.", "The remaining notes are on the crystal's structure and ground state.", "r²SCAN+U+rVV10 can choose the wrong magnetic order, or give one to a crystal that really has none."], "caution": "The crystal's structure or ground state is in some doubt; see the notes after the results.", "structure": {"cell": {"a": 4.299, "b": 18.604, "c": 13.529}, "sites": [["K", "4a", 0, 0.108, 0], ["K", "4a", 0, 0.1282, 0.3547], ["Tl", "4a", 0, 0.1976, 0.6568], ["Cu", "4a", 0, 0.4534, 0.2776], ["Br", "4a", 0, 0.0341, 0.6864], ["Br", "4a", 0, 0.2872, 1.0033], ["Br", "4a", 0, 0.3202, 0.3186], ["Br", "4a", 0, 0.3533, 0.6767], ["Br", "4a", 0, 0.4876, 0.9345]], "relaxed_in": "r²SCAN+U+rVV10 (U = 3 eV on Cu)", "starting_structure": "a calculated one from the Alexandria database"}, "values": {"filled_shells": {"K 3p": {"electrons_per_atom": 6.0, "centre_eV": -12.83, "lower_mark_eV": -12.9, "upper_mark_eV": -12.7}, "Tl 6s": {"electrons_per_atom": 1.6, "centre_eV": -4.53, "lower_mark_eV": -5.9, "upper_mark_eV": -0.2}, "Tl 6p": {"electrons_per_atom": 1.1, "centre_eV": null, "lower_mark_eV": null, "upper_mark_eV": -2.1}, "Cu 3d": {"electrons_per_atom": 9.8, "centre_eV": -1.68, "lower_mark_eV": -3.2, "upper_mark_eV": -0.5}, "Br 4p": {"electrons_per_atom": 5.5, "centre_eV": -2.35, "lower_mark_eV": -3.8, "upper_mark_eV": -0.9}}, "shares_within_0.3_eV_of_the_valence_band_top_percent": {"Br 4p": 57, "Cu 3d": 21, "Tl 6s": 19, "the rest": 2}, "shares_within_0.3_eV_of_the_conduction_band_bottom_percent": {"Br 4p": 59, "Tl 6s": 30, "Cu 3d": 8, "the rest": 2}, "shares_of_the_highest_filled_state_percent": {"Br 4p": 63, "Tl 6s": 27, "Cu 3d": 8, "the rest": 2}, "shares_of_the_lowest_empty_state_percent": {"Br 4p": 57, "Tl 6s": 22, "Cu 3d": 18, "the rest": 3}}, "ground_state": {"method": "r²SCAN+U+rVV10", "program": "our DFT code", "energy_above_hull_meV_per_atom": 38, "magnetic_order": "antiferromagnetic", "kind_of_order_is_decided_in_this_method": false}, "notes_on_the_results": {"notes": ["Part of Tl 6p lies far down, among the s bands, which pull its lower mark down to −14.8 eV, and can pull its centre too, which comes out at −5.52 eV, so neither is given as a value.", "The highest energy at which K 3p holds most of the states is −12.64 eV, and the next band begins 1.75 eV above that.", "The remaining notes are on the crystal's structure and ground state.", "The magnetic order is undecided, since the lowest states are too close to rank with confidence.", "Where a spin is spread over several atoms, as here, the gap in r²SCAN+U+rVV10 was mostly from a tenth to nearly all of HSE06's in our tests."]}, "run_times": {"this_property": ["Our DFT code, r²SCAN+U+rVV10 single point with density of states (18 atoms, 243 k-points, 676-point k-mesh for the density of states, spin-polarised): 12 min on 16 vCPUs (Intel Xeon)."]}}